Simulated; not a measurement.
{"formula": "C7H10N2O2", "space_group": "P-1", "property": "relaxed structure and formation energy", "method": {"name": "r²SCAN+rVV10", "program": "dft", "known_error": "On molecular and organic crystals with hydrogen in our tests, none with a Hubbard U, it put 14 formation energies 0.1 eV per atom below their measured enthalpies, and made volumes 5% too small, on average. Its competing phases and elements may have used any of our builds. Put on one zero, their energies agreed within 0.13 meV per atom in nine of ten, but about one magnetic run in fifty ended in another state."}, "notes": ["The hull is built from a list of measured and predicted phases of these elements, in the same method. Most of those were relaxed by a learned potential and then loosely by DFT, which in a few left the potential's cell as it was.", "The formation energy leaves out zero-point energy, which matters with so much hydrogen.", "The cohesive energy is relative to free atoms, and not to free molecules.", "An organic compound can lie far above the hull and still keep, since its bonds change only over high barriers.", "The groups are judged by their atoms' distances, and leave out bonds to metals.", "A label such as C1 counts that element's sites, in the structure's order.", "The formation energy is relative to graphite, H₂ molecules, O₂ molecules and N₂ molecules.", "Our list of phases has no other structure of this formula, so none was compared.", "In a crystal of molecules, the gap in r²SCAN+rVV10 was typically 35 to 45% narrower than by G₀W₀ in our tests."], "values": {"formation_energy_eV_per_atom": -0.31, "energy_above_hull_meV_per_atom": 139, "cohesive_energy_eV_per_atom": 4.72, "band_gap_eV": 3.79, "gap_is_direct": false, "least_direct_gap_eV": 3.81, "density_g_per_cm3": 1.47, "volume_Å3_per_atom": 8.29, "magnetic_order": "none", "covalent_groups_of_non_metals_per_formula_unit": {"C7H10N2O2": 1}, "dimensions_of_bonding": 0, "is_polar": false, "nearest_neighbours_Å": {"C–H": 1.08, "C–O": 1.23, "C–C": 1.36, "C–N": 1.37}, "neighbours": {"C1": "1 O at 1.23 Å, 1 N at 1.41 Å and 1 C at 1.43 Å", "C2": "1 H at 1.08 Å and 2 C at 1.36 and 1.43 Å (C–C–C 122°)", "C3": "3 H at 1.09 Å and 1 C at 1.49 Å", "C4": "2 C at 1.36 and 1.49 Å and 1 N at 1.37 Å", "C5 and C7": "3 H at 1.08 to 1.09 Å and 1 N at 1.46 Å", "C6": "1 O at 1.23 Å and 2 N at 1.38 and 1.39 Å", "H1, H2, H3, H4, H5, H6, H7, H8, H9 and H10": "1 C at 1.08 to 1.09 Å", "O1 and O2": "1 C at 1.23 Å", "N1 and N2": "3 C at 1.37 to 1.46 Å"}, "lowest_mixture_of_other_formulas": [{"formula": "NH3·H2O", "space_group": "Pbca", "share_of_atoms": 0.667, "formation_energy_eV_per_atom": -0.675}, {"formula": "C", "share_of_atoms": 0.333}], "energy_above_that_mixture_meV_per_atom": 139}, "measured": ["Measured at an unlisted temperature: a = 7.242 Å, b = 7.991 Å, c = 8.266 Å, α = 110.84°, β = 114.97° and γ = 97.91° (Suwinska, Acta Crystallographica B, 1995; COD 2101281). The relaxed volume is 8.7% smaller. In the measured cell, the relaxed fractional coordinates put every atom but H within 0.11 Å of its measured place, and every H within 0.38 Å. A measured place of H is often rough, above all where it was found with X-rays, which hardly see H and put it too near the atom that it is bonded to.", "Measured: volume 9.08 Å³/atom (diffraction).", "Measured: volume 8.66 Å³/atom (150 K, diffraction)."], "structure": {"cell": {"a": 7.17, "b": 7.59, "c": 7.885, "alpha": 107.25, "beta": 116.01, "gamma": 98.63}, "sites": [["C", "2i", 0.014, 0.2727, 0.0088], ["C", "2i", 0.0405, 0.1306, 0.8631], ["C", "2i", 0.0991, 0.186, 0.4369], ["C", "2i", 0.1282, 0.0335, 0.2898], ["C", "2i", 0.2483, 0.6272, 0.8906], ["C", "2i", 0.3746, 0.9292, 0.1812], ["C", "2i", 0.4861, 0.7562, 0.5343], ["H", "2i", 0.0724, 0.8545, 0.6055], ["H", "2i", 0.0942, 0.5126, 0.7705], ["H", "2i", 0.1482, 0.3278, 0.4333], ["H", "2i", 0.2023, 0.1521, 0.8826], ["H", "2i", 0.2005, 0.1992, 0.5945], ["H", "2i", 0.3224, 0.7014, 0.8252], ["H", "2i", 0.3614, 0.5646, 0.9795], ["H", "2i", 0.3321, 0.7848, 0.4962], ["H", "2i", 0.4942, 0.6447, 0.5962], ["H", "2i", 0.4952, 0.7039, 0.3955], ["O", "2i", 0.163, 0.4187, 0.1573], ["O", "2i", 0.441, 0.0464, 0.7951], ["N", "2i", 0.2002, 0.7662, 0.0251], ["N", "2i", 0.3327, 0.0632, 0.3114]], "relaxed_in": "r²SCAN+rVV10", "before_relaxation": {"source": "a measured one from the Crystallography Open Database", "space_group": "P-1", "cell": {"a": 7.242, "b": 7.991, "c": 8.266, "alpha": 110.84, "beta": 114.97, "gamma": 97.91}, "sites": [["C", "2i", 0.0073, 0.2654, 0.0077], ["C", "2i", 0.0295, 0.1219, 0.8639], ["C", "2i", 0.1127, 0.1861, 0.4381], ["C", "2i", 0.1373, 0.0359, 0.2881], ["C", "2i", 0.247, 0.6232, 0.8901], ["C", "2i", 0.3771, 0.9265, 0.1788], ["C", "2i", 0.4769, 0.7609, 0.5371], ["H", "2i", 0.034, 0.839, 0.591], ["H", "2i", 0.135, 0.534, 0.797], ["H", "2i", 0.138, 0.298, 0.422], ["H", "2i", 0.165, 0.134, 0.88], ["H", "2i", 0.197, 0.1867, 0.57], ["H", "2i", 0.271, 0.672, 0.816], ["H", "2i", 0.331, 0.564, 0.967], ["H", "2i", 0.362, 0.789, 0.484], ["H", "2i", 0.488, 0.683, 0.593], ["H", "2i", 0.495, 0.731, 0.434], ["O", "2i", 0.1537, 0.4079, 0.1545], ["O", "2i", 0.4399, 0.0517, 0.7979], ["N", "2i", 0.2051, 0.7678, 0.0252], ["N", "2i", 0.3401, 0.0618, 0.307]]}}, "notes_on_the_results": {"notes": ["DFT reaches this structure both by itself and after a learned potential has taken the relaxation's first steps. No distortion of lower symmetry was looked for, except any that an order of spins or orbitals brings, so the crystal may be unstable against one.", "Its volume ends 9% smaller than in the measured structure from which it began. The calculation leaves out thermal and zero-point expansion.", "The strongest bonds, judged by their lengths, form separate C₇H₁₀O₂N₂ groups, and the shortest contact between those is H–O at 2.27 Å. Between atoms other than H it is C–O at 2.90 Å.", "No moments survive from a start with parallel spins.", "The band gap is indirect, from a point near k = (0.39, 0.33, −0.53) to the zone-boundary point k = (0, 0.5, −0.5). The least direct gap lies at the zone-boundary point k = (0, 0.5, −0.5). Here k is in the reciprocal axes of the conventional cell."]}, "run_times": {"relaxation_and_ground_state": ["The learned potential PET-MAD, first guess at the structure, which DFT may not use (42 atoms): 34 s on 4 vCPUs (AMD EPYC).", "r²SCAN+rVV10 single point, 2 runs (42 atoms, 36 k-points, spin-polarised): 17 to 27 s each on 16 vCPUs (Intel Xeon).", "r²SCAN+rVV10 relaxation, 4 runs (42 atoms): from 12 s (3×3×3 k-mesh, 9 steps) to 29 s (36 k-points, 14 steps) on 16 vCPUs (Intel Xeon), summing to 96 s.", "r²SCAN+rVV10 single point with band energies, 2 runs (42 atoms, 36 k-points): 5 s (bands at 22 k-points) and 18 s (bands at 126 k-points) on 16 vCPUs.", "Together these used 46 vCPU-minutes."]}}